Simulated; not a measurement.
{"formula": "SrZn2Si2", "space_group": "P4/nmm", "property": "plasma frequency and Fermi velocity", "method": {"name": "r²SCAN", "program": "The DFT code and BoltzTraP2 26.3.1", "known_error": "In our tests on 28 metals, its plasma frequencies missed the measured ones by 13% in the median and were mostly too high, most of all in the magnets Fe and FeSn, at 1.7 and 2.6 times the measured."}, "notes": ["BoltzTraP2 interpolated the bands from 4752 irreducible k-points. The sums over the Fermi surface are at 300 K, without spin–orbit coupling. The plasma frequency is Drude's, unscreened. All electrons are taken to have one mean free path λ, which isn't calculated. Correlations that make electrons heavier are left out."], "structure": {"origin_choice": 2, "cell": {"a": 4.264, "c": 10.474}, "sites": [["Sr", "2c", 0.25, 0.25, 0.2487], ["Zn", "2a", 0.75, 0.25, 0], ["Zn", "2c", 0.25, 0.25, 0.6329], ["Si", "2b", 0.75, 0.25, 0.5], ["Si", "2c", 0.25, 0.25, 0.8669]], "relaxed_in": "r²SCAN", "starting_structure": "a calculated one from the Open Quantum Materials Database"}, "values": {"plasma_frequency_eV": 4.96, "rms_fermi_velocity_1e5_m_per_s": 10.2, "resistivity_times_mean_free_path_1e-16_ohm_m2": 22.0, "lowest_plasma_frequency_eV": 1.72, "highest_plasma_frequency_eV": 5.96, "resistivity_times_mean_free_path_along_best_axis_1e-16_ohm_m2": 15.6, "resistivity_times_mean_free_path_along_worst_axis_1e-16_ohm_m2": 119}, "ground_state": {"method": "r²SCAN", "program": "dft", "energy_above_hull_meV_per_atom": 41, "magnetic_order": "none"}, "notes_on_the_results": {"notes": ["The plasma frequency is 5.96 eV in the ab plane and 1.72 along c, with a root mean square of 4.96. On their own k-mesh, these sums have 0.17 states per eV and atom at the Fermi level.", "The resistivity times λ is 15.6 × 10⁻¹⁶ Ω m² in the ab plane and 119 along c, with a harmonic mean of 22.0.", "The remaining notes are on the crystal's structure and ground state.", "The crystal lies 41 meV per atom above another structure of this formula, one built by analogy with a form of SrZn₂Ge₂, in space group I4/mmm."]}, "run_times": {"this_property": ["r²SCAN single point with band energies (10 atoms, 256 k-points, bands at 50 k-points): 19 s on 4 vCPUs (Intel Xeon).", "r²SCAN single point with band energies, 11 runs (10 atoms, 256 k-points): from 10 s (bands at 126 k-points) to 40 s (bands at 2,376 k-points) on 16 vCPUs (Intel Xeon), summing to 3.9 min.", "BoltzTraP2, band interpolation and Boltzmann transport, 5 runs (10 atoms, 5 bands): from 5 s (50 irreducible k-points) to 22 s (1,768 irreducible k-points) on 4 vCPUs (AMD EPYC), summing to 51 s.", "BoltzTraP2, band interpolation and Boltzmann transport (10 atoms, 5 bands, 4,752 irreducible k-points): 95 s on 32 vCPUs (AMD EPYC).", "Together these used 1.9 vCPU-hours."]}}